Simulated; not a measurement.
{"formula": "AgCuSc2O4", "space_group": "P-6m2", "property": "second-order optical susceptibility", "method": {"name": "r²SCAN perturbation theory to third order, for the electrons at low frequency with the ions held", "program": "The DFT code, with our own scripts for the figures over directions", "known_error": "In our tests on 17 crystals with gaps over 1.5 eV in r²SCAN, a main entry was typically 15% from the one measured with infrared light and at worst 3 times it, in NaNO₂, and small entries were far rougher."}, "notes": ["The response has local fields but no excitons, and keeps r²SCAN's own gap, which is about 2.1 eV on its k-mesh, though a mesh can miss the band edges.", "d is half of χ⁽²⁾, in Voigt's notation with x along a and z along c. Symmetry, and Kleinman's at low frequency, gives the entries that aren't listed, and all change sign in the inverted crystal.", "A powder's d is Kurtz and Perry's root mean square over orientations, which ignores phase matching. The largest d is a size, without its sign.", "Copper's filled 3d levels lie too high in r²SCAN, which often makes the gap far too narrow, so the electrons' response may be several times too large.", "A direction in square brackets is a lattice vector's.", "The remaining notes are on the crystal's structure and ground state.", "r²SCAN binds monovalent Cu in oxides too weakly against divalent Cu and the metal, by about 0.1 eV for each Cu atom in our test against measurement. So it makes Cu₂O unstable against CuO and Cu, though the real one is stable.", "r²SCAN puts Cu's and Ag's filled d levels too high, so such a compound's gap is typically 0.8 to 1.5 eV too narrow, and can close."], "values": {"powder_d_pm_per_V": 0.51, "largest_d_with_pump_and_harmonic_polarised_alike_pm_per_V": 0.73, "light_polarised_for_that_d": "along [1 −1 0]", "d_pm_per_V": {"d22": -0.73}, "refractive_indices_for_light_polarised": {"across c": 2.379, "along c": 2.251}, "miller_ratio_pm_per_V": 0.006}, "structure": {"cell": {"a": 3.21, "c": 11.877}, "sites": [["Ag", "1a", 0, 0, 0], ["Cu", "1d", "1/3", "2/3", 0.5], ["Sc", "2i", "2/3", "1/3", 0.2608], ["O", "2g", 0, 0, 0.1748], ["O", "2h", "1/3", "2/3", 0.3467]], "relaxed_in": "r²SCAN", "starting_structure": "a calculated one from the Open Quantum Materials Database"}, "ground_state": {"method": "r²SCAN", "program": "dft", "energy_above_hull_meV_per_atom": 59, "magnetic_order": "none"}, "notes_on_the_results": {"notes": ["Miller's ratio is the powder's d over the cube of the mean linear susceptibility. The run bounds its own numerical error at 0.01 pm/V in an entry of d."]}, "run_times": {"this_property": ["r²SCAN DFPT Raman tensors and χ⁽²⁾ with their ground state (8 atoms, 98 k-points, further k-points of its own for the field's response): 46 s on 16 vCPUs (AMD EPYC)."]}}